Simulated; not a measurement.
{"fragment": "Ni(PF3)4", "formula": "NiP4F12", "covered_by": "PF3*, 3 in the cell, or 1.9 a nm²", "face": "NiSi(111)", "about": "Part of a network of reactions for the thermal atomic layer deposition of NiSi on itself. The slab was cut from the crystal at rev-vdW-DF2's lattice (a = 5.156, b = 3.364, c = 5.600 Å), and is 8.2 Å thick, with its lowest 57% of atoms held and Ni and Si outermost. In rev-vdW-DF2 it had the lowest surface energy, by only 1 to 3%, of 39 endings of 9 low-index faces that aren't polar, each in its smallest cell, at chemical potentials midway between those of the film's equilibria with its two neighbouring solids. In rev-vdW-DF2's tests of this slab with Cl, CO and an adatom, a finer k-mesh than the energies' moved an energy of adsorption by up to 0.01 eV (0.8%), a wider cell (where the site was the same) by 0.009 eV (0.7%), and more held layers by 0.03 eV (2.3%), where the percentages are of those energies' mean size.", "method": "Plane-wave PAW DFT in our DFT code. rev-vdW-DF2 made the structures and vibrations, from starts that learned potentials proposed, and r²SCAN+rVV10, optB88-vdW and RPBE are single points on those structures. optB88-vdW is close kin to rev-vdW-DF2, so their agreement shows little. RPBE has no dispersion, so it binds large fragments too weakly, to the slab and to each other. A star marks what is adsorbed. Energies are electronic, with no zero-point energy unless they say so. PET-MAD ran with D3 dispersion. The slab is Ni56Si64, with its lowest 68 atoms held, in a cell of 1.54 nm² by 30 Å, with a dipole correction. Its k-mesh is 2×2 shifted for structures and 3×3 shifted for energies, which are extrapolated from a Gaussian smearing of 0.2 eV. Each energy had a search for lower electronic states. rev-vdW-DF2's also tested for a magnet, and the other methods have spin only where it found one. In a bond or a structure the slab's atoms are marked (s) and the layer's (l), and z is from the slab's highest atom under the layer alone. Atoms count as bonded within 1.22 times the sum of their covalent radii plus 0.1 Å, and hollows of different stacking aren't told apart. Wavenumbers are with the slab held still, so by the reduced mass the stretch of a bond to one of its atoms is too low, by up to about half where that atom is much the lighter. The layer is held still too, so the stretch of a heavy atom's bond to one of its light atoms can be several times too low. The layer's copies are spectators, and whatever the equation names is added to them. Every structure has that same count, which stay whole on the slab but are arranged anew, and its energy is taken against the layer alone, as its own search arranged it, which needn't be the lowest way. What is added can squeeze the spectators into the rest of a small cell, which can cost more than on a wide face at this coverage. Only a metal atom that is added, bare or in a complex, may bond to spectators, and not if one of its ligands is their like. Any other bond to one counts as another species, and so as another step. Whether such a layer would form, or last at a process's temperature, isn't tested here.", "the_layer_alone_in_rev-vdW-DF2": {"copies_by_their_bonds": {"P to 1 Ni": 3}}, "known_errors": ["Against 9 binding energies of H, O and small molecules on Ru, Rh and Ir, derived from measurements, the mean absolute error was 0.33 eV (29% of the mean size) in rev-vdW-DF2, 0.49 (43%) in r²SCAN+rVV10, 0.33 (29%) in optB88-vdW and 0.29 (25%) in RPBE. In rev-vdW-DF2, all of them were too strong. RPBE's error is mostly that of NH₃ and two alkanes, which it binds too weakly or not at all. In rev-vdW-DF2, 7 differences between them of over 0.2 eV (0.61 on average) were 25% off, and 100% had the right sign. So rev-vdW-DF2 missed our pass mark (0.2 eV and 25%, with differences under 50% off and 85% right in sign). Trends between faces are barely tested. No measured case had a halogen, a precursor or a large ligand, or was on Mo or a compound.", "In all 26 whole reactions that were checked against tabulated enthalpies (of metal halides, carbonyls and RuO₄), all four methods put the way from the gaseous precursor to the film too far uphill, by a mean 1.6 to 1.9 eV a molecule (47% to 57% of the mean size). Their spread doesn't show this error, and how it's shared among the steps is unknown.", "That check is of clean faces. Among spectators only two values were checked, water's binding among O on Ru and CO's barrier to burning among O on Rh (with 0.44 of a layer, against the measured 0.5), and the mean absolute error was 0.18 eV (20% of the mean size) in rev-vdW-DF2, 0.33 (37%) in r²SCAN+rVV10, 0.18 (21%) in optB88-vdW and 0.27 (30%) in RPBE. These are too few for a pass.", "A lower arrangement may exist. A fragment that is no step's reactant has seldom had such a start.", "Of 161 random states and tops on covered faces, a search twice as long from another seed found one lower by over 0.1 eV for 29 (18%), by 1.12 eV at most, and only a higher one for 25. It found one for 1 of the 2 that had none.", "In 14 random cases with no spin in the narrower cells, VASP's r²SCAN+rVV10 gave the saddles' heights over their two ends within 0.008 eV of this program's on average (1.0% of their mean size), and 0.04 eV at worst."], "search": "The learned potential PET-MAD relaxed 56 starts, and then 48 changes to the lowest. The starts brought the free molecule down onto the layer or into a hole in it, or took its poses from the clean face, so a lower form may lie behind a barrier. Some were set aside, as a spectator broke up (1 start). Another learned potential relaxed the lowest again. DFT relaxed 4 of the proposed structures.", "reaction": "Ni(PF3)4(g) → Ni(PF3)4*", "its_energy_eV": {"covered": {"rev-vdW-DF2": -0.67, "r²SCAN+rVV10": -0.82, "optB88-vdW": -0.97, "RPBE": 0.34, "range": "1.31 eV, 187% of their mean size (0.30 eV without RPBE)", "signs": "differ, but only by RPBE's"}, "clean": {"rev-vdW-DF2": -0.53, "r²SCAN+rVV10": -0.63, "optB88-vdW": -0.73, "RPBE": 0.25}}, "rise_from_the_clean_face_eV": {"rev-vdW-DF2": -0.14, "r²SCAN+rVV10": -0.19, "optB88-vdW": -0.23, "RPBE": 0.09, "range": "0.32 eV, 197% of their mean size (0.09 eV without RPBE)", "signs": "differ, but only by RPBE's"}, "in_rev-vdW-DF2": {"bonded": "it lies clear of the slab", "bonded_on_the_clean_face": "no bond to the slab", "bonds_to_the_slab_Å": "none, and the nearest contact is 3.25 Å", "own_bonds_Å": {"Ni1–P3": 2.1, "F2–P3": 1.58, "P3–F4": 1.58, "P3–F5": 1.58, "Ni1–P7": 2.1, "F6–P7": 1.58, "P7–F8": 1.58, "P7–F9": 1.58, "Ni1–P11": 2.1, "F10–P11": 1.58, "P11–F12": 1.58, "P11–F13": 1.58, "Ni1–P15": 2.09, "F14–P15": 1.58, "P15–F16": 1.58, "P15–F17": 1.58}, "bader_charge_e": -0.1, "bader_charges_e": {"Ni1": -0.01, "F2": -0.79, "P3": 2.39, "F4": -0.79, "F5": -0.79, "F6": -0.79, "P7": 2.37, "F8": -0.8, "F9": -0.8, "F10": -0.81, "P11": 2.36, "F12": -0.79, "F13": -0.8, "F14": -0.8, "P15": 2.36, "F16": -0.81, "F17": -0.79}, "work_function_eV": {"the_layer_alone": 5.0, "with_it": 4.93}, "wavenumbers_cm-1": "8 15 17 21 26 26 28 40 42 46 52 54 60 65 66 153 153 155 188 201 203 204 205 206 312 314 316 335 337 341 353 355 358 362 362 479 480 485 497 788 792 806 809 815 817 827 830 840 842 845 895", "to_the_nearest_spectators_Å": ["F16–F(l) 2.86", "F14–F(l) 2.88", "F8–F(l) 3.21"], "structure_Å": "Ni1 0.00 0.00 4.44; F2 0.28 -1.61 7.17; P3 0.22 -0.18 6.52; F4 -0.88 0.45 7.47; F5 1.49 0.44 7.22; F6 -2.72 -1.49 5.08; P7 -1.80 -0.94 3.91; F8 -1.78 -2.25 3.03; F9 -2.92 -0.15 3.12; F10 -1.15 2.60 2.98; P11 -0.05 2.04 3.97; F12 -0.29 3.07 5.15; F13 1.21 2.75 3.34; F14 2.68 -0.10 2.71; P15 1.65 -0.94 3.55; F16 1.42 -2.10 2.50; F17 2.68 -1.69 4.47; F(l) 0.29 -4.70 2.90; F(l) 4.57 2.07 2.83; F(l) -4.87 -3.08 2.77"}, "run_times": ["a search for a fragment's layers with the learned potential PET-MAD (168 atoms): 5,582 s on 16 vCPUs (Intel Xeon).", "anneals by molecular dynamics, and relaxations with a learned potential, and not DFT (132 atoms): 117 s on one shared H100.", "relaxations with a learned potential, and not DFT, 2 runs (132 to 149 atoms): 2 s each on one shared H100.", "rev-vdW-DF2 relaxation of a slab in our DFT code, 8 runs (132 to 149 atoms): 123 to 932 s each on 16 vCPUs (AMD EPYC, Intel Xeon).", "rev-vdW-DF2 single point on a slab in our DFT code, with a search for lower electronic states, 4 runs (132 to 149 atoms): 73 to 2,444 s each on 16 vCPUs (Intel Xeon).", "a search for a fragment's poses with the learned potential PET-MAD (137 atoms): 1,362 s on 16 vCPUs (AMD EPYC).", "a search for a fragment's poses among spectators with the learned potential PET-MAD (149 atoms): 807 s on 16 vCPUs (AMD EPYC).", "r²SCAN+rVV10 single point on a slab in our DFT code, with a search for lower electronic states, 2 runs (132 to 149 atoms): 361 to 749 s each on 16 vCPUs (AMD EPYC, Intel Xeon).", "optB88-vdW single point on a slab in our DFT code, with a search for lower electronic states, 2 runs (132 to 149 atoms): 102 to 158 s each on 16 vCPUs (AMD EPYC, Intel Xeon).", "RPBE single point on a slab in our DFT code, with a search for lower electronic states, 2 runs (132 to 149 atoms): 119 to 148 s each on 16 vCPUs (Intel Xeon).", "rev-vdW-DF2 force constants of an adsorbate by finite differences in our DFT code, 3 runs (149 atoms): 1,086 to 2,589 s each on 16 vCPUs (AMD EPYC, Intel Xeon)."]}